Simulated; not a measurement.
{"formula": "Sc2Se3", "space_group": "Fddd", "property": "point defect", "of": {"defect": "Zn on Sc's site", "site": ["Sc", "16g", 0.125, 0.125, 0.042]}, "method": {"name": "HSE06 supercell at one k-point, with the atoms held where r²SCAN left them after a search in PBEsol, and corrected for its size", "program": "VASP 6.6.1, with our DFT code for the band gap and the permittivities, and pydefect 0.10.1 for the correction", "known_error": "Only two deep acceptors' levels were checked, which were 0.06 and 0.13 eV deeper than measured."}, "notes": ["Charges from +1 to −1 were calculated, in a supercell of 60 atoms whose images lie 10.9 Å apart. There, at one mean-value k-point, away from Γ, VASP relaxed nine defect structures with PBEsol, and then, with r²SCAN, the best at each charge that the defect held. A relaxation stops, often at its first step in the second functional, once it is predicted to gain under 4 meV more in the first or 8 meV in the second, and that gain is counted. One that runs out of steps may have up to 50 meV left. The size correction (after Kumagai and Oba) uses a static permittivity of 21 to 22 by axis. Of two sites it is on the one that is lowest at a charge of −1, by 0.10 eV in PBEsol. Its other charges were started only there, and on another site its levels may differ.", "This Zn has no valence electron left to give once the defect's charge is −1, so at +1 the further holes are on the host's atoms, some of which may have formed a new bond. Only the nearest neighbours are listed, so longer bonds may be left out."], "caution": "Some of these results are doubtful; see the notes after them.", "structure": {"origin_choice": 2, "cell": {"a": 7.724, "b": 10.88, "c": 23.077}, "sites": [["Sc", "16g", 0.125, 0.125, 0.042], ["Sc", "16g", 0.125, 0.125, 0.3762], ["Se", "16e", 0.3704, 0.125, 0.125], ["Se", "32h", 0.1198, 0.3722, 0.2066]], "relaxed_in": "r²SCAN", "starting_structure": "a calculated one from the Materials Project"}, "values": {"host_band_gap_eV": 1.46, "stable_charges": [1, -1], "further_charges_may_be_stable": true, "transition_levels": [{"charges": "+1/-1", "above_valence_band_eV": 0.07, "below_conduction_band_eV": 1.38}]}, "ground_state": {"method": "r²SCAN", "program": "our DFT code", "energy_above_hull_meV_per_atom": 0, "magnetic_order": "none"}, "notes_on_the_results": {"notes": ["VASP then ran HSE06 on three of the defect's structures and on the perfect cell, with the atoms held. Those are the states that were stable in r²SCAN or might become so, and the hybrid hasn't tested any other charge. The valence-band top is the perfect cell's highest level, moved by r²SCAN's step from its k-point to the true top, and the gap of 1.5 eV is HSE06's by our DFT code.", "As the Fermi level rises through the gap, the defect's charge goes from +1 to −1. (+1/−1) lies 0.07 eV above the valence-band top and 1.38 eV below the conduction-band bottom. It takes more than one electron at once, but there the charge 0 lies 0.06 eV higher by a hydrogen-like estimate, so near that a negative U isn't shown.", "Counting from the valence-band top, the study from r²SCAN's energies, in the same gap, has (0/−1) shallow, about 0.015 eV from the valence-band top by a hydrogen-like model.", "At a charge of −1, it has 4 Se at 2.49 to 2.53 Å, where Sc had 6 Se at 2.69 to 2.73 Å (of which 2 Se are now 3.28 Å away), and lies 0.6 Å off the site. At a charge of +1, it has 4 Se at 2.39 to 2.56 Å, where Sc had 6 Se at 2.69 to 2.73 Å (of which 2 Se are now 3.22 to 3.77 Å away), and lies 1.1 Å off the site, and one Se atom has moved 1.0 Å towards the defect's site.", "In HSE06 some of the charge is in a band at a charge of 0, so that state is left out.", "A charge of 0 came out stable in r²SCAN, and here its energy is only an estimate, so the level that skips it may be false.", "The level (+1/−1) lies so near the valence-band top that the charge +1 may not be stable.", "The remaining notes are on the crystal's structure and ground state.", "At its size, the gap in r²SCAN is typically 20 to 40% too narrow, by our tests, and can be under half the real one."]}, "run_times": {"this_property": ["Our DFT code, r²SCAN single point (20 atoms, 25 k-points): 17 s on 4 vCPUs (Intel Xeon Platinum 8488C).", "Our DFT code, HSE06 single point (20 atoms, 32 k-points): 48 min on 32 vCPUs (AMD EPYC).", "Our DFT code, r²SCAN single point with band energies (20 atoms, 63 k-points, bands at 4 k-points): 27 s on 4 vCPUs (AMD EPYC).", "Our DFT code, r²SCAN DFPT Γ-point phonons, permittivity and Born charges with their ground state (20 atoms, 48 k-points, further k-points of its own for the field's response): 8 s on one H100 GPU.", "pydefect, finite-size charge corrections, 13 runs: 2 to 4 s each on 4 vCPUs, summing to 38 s.", "Its runs, timed or not, include those on the perfect crystal, and the semilocal search for the defect's structures."]}}